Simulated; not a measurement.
{"formula": "Y2S3", "space_group": "P2_1/m", "property": "band gap under pressure", "method": {"name": "r²SCAN, from cells of slightly less and more volume with the shape and atoms relaxed, at 0 K", "program": "dft", "known_error": "In our tests of r²SCAN on nine mostly stiff crystals without moments, the gap's dE/d ln V was on average 1.0 eV from the measured one and its dE/dP 7 meV per GPa, though a soft crystal's error per GPa can be many times that."}, "notes": ["The remaining notes are on the crystal's structure and ground state.", "A real form can lie above another if it is made at high pressure or temperature. DFT can also misrank two forms, as r²SCAN puts rutile above anatase, and hcp Co above bcc.", "The gap in r²SCAN is typically 20 to 30% too narrow, by our tests."], "caution": "The crystal's structure or ground state is in some doubt; see the notes after the results.", "values": {"gap_slope_with_pressure_meV_per_GPa": -35.4, "gap_slope_with_log_volume_eV": 2.51, "least_direct_gap_slope_with_log_volume_eV": 2.51, "hydrostatic_bulk_modulus_GPa": 70.8}, "structure": {"cell": {"a": 10.201, "b": 4.033, "c": 17.646, "beta": 98.63}, "sites": [["Y", "2e", 0.013, 0.25, 0.101], ["Y", "2e", 0.3112, 0.25, 0.4798], ["Y", "2e", 0.3126, 0.25, 0.7796], ["Y", "2e", 0.3757, 0.25, 0.0699], ["Y", "2e", 0.6702, 0.25, 0.7185], ["Y", "2e", 0.9513, 0.25, 0.3852], ["S", "2e", 0.1323, 0.25, 0.9687], ["S", "2e", 0.1816, 0.25, 0.3184], ["S", "2e", 0.2306, 0.25, 0.6273], ["S", "2e", 0.4484, 0.25, 0.9248], ["S", "2e", 0.4928, 0.25, 0.2319], ["S", "2e", 0.5491, 0.25, 0.5757], ["S", "2e", 0.7897, 0.25, 0.8687], ["S", "2e", 0.8619, 0.25, 0.2177], ["S", "2e", 0.8844, 0.25, 0.5327]], "relaxed_in": "r²SCAN", "starting_structure": "a measured one from the Crystallography Open Database"}, "ground_state": {"method": "r²SCAN", "program": "dft", "energy_above_hull_meV_per_atom": 9, "band_gap_eV": 1.87, "magnetic_order": "none"}, "notes_on_the_results": {"notes": ["With 2% less and more volume (steps of 0.02 in ln V), and the shape and atoms relaxed, the pressure changes by +1.48 and −1.35 GPa, which is a bulk modulus of 70.8 GPa. Each 1% of volume changes a by 0.26%, b by 0.36% and c by 0.38%, and the angles too.", "The r²SCAN gap changes by −49 meV when squeezed and by +51 meV when stretched, so dE/d ln V is 2.51 eV and dE/dP is −35.4 meV per GPa.", "The gap stays direct, so the least direct gap has nearly the same slope.", "The remaining notes are on the crystal's structure and ground state.", "The crystal lies 9 meV per atom above another structure of this formula, one built by analogy with a form of Tm₂S₃, in space group Ia-3."]}, "run_times": {"this_property": ["r²SCAN relaxation in a fixed cell, 7 runs (30 atoms, 60 k-points): from 17 s (1 step) to 54 s (4 steps) on 16 vCPUs (AMD EPYC), summing to 4.1 min.", "r²SCAN single point with band energies, 3 runs (30 atoms, 16 k-points, bands at 42 k-points): 17 to 24 s each on 16 vCPUs (AMD EPYC), summing to 61 s.", "Together these used 82 vCPU-minutes."]}}